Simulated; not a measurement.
{"formula": "Cu2AuGa", "space_group": "I-4m2", "property": "orbital make-up of the electronic states", "method": {"name": "r²SCAN, with Löwdin's projections of the states", "program": "our DFT code", "known_error": "In our tests on 61 crystals, our DFT code and VASP agreed within 0.05 eV on a centre and 1 point on a share nine times in ten, but another choice of orbitals often changes a share by 10 to 60% of itself, and typically moves a centre by 0.1 eV, or by 0.3 for an early metal's d and 0.7 for a metal's p."}, "notes": ["Our DFT code projects the states on free atoms' orbitals, made orthogonal by Löwdin's method, and our own script averages over energy, so counts and shares are approximate.", "A shell's centre is the mean energy of the middle 80% of its filled states, over all its element's atoms, and its marks are the means around their 10% and 90% points. Its count includes its share of the bonds, so a formally empty shell has one too.", "Energies are from the Fermi level, and states are counted down to −12 eV, or −17 for Ga 4s and Ga 4p. A shell may have gaps between its marks, so its centre is a mean and needn't be a level. Weight in a distant band can pull a mark far out, and the centre too.", "Densities of states are of both spins, and are converged to about 5%, except beside narrow peaks and in dips. Those at the Fermi level are averaged over about 0.1 eV, so beside a steep edge they take in its tail.", "The rest of the states lies in shells that aren't named, such as most elements' outer s, or in no orbital, as between the atoms. Most metals' empty p shells aren't projected on, so their neighbours' counts and shares take in part of that weight.", "These states are calculated without spin–orbit coupling, which would split Au 5d."], "structure": {"cell": {"a": 3.784, "c": 7.716}, "sites": [["Cu", "2a", 0, 0, 0], ["Cu", "2c", 0, 0.5, 0.25], ["Au", "2b", 0, 0, 0.5], ["Ga", "2d", 0, 0.5, 0.75]], "relaxed_in": "r²SCAN", "starting_structure": "a calculated one from the Alexandria database"}, "values": {"filled_shells": {"Cu 3d": {"electrons_per_atom": 9.8, "centre_eV": -3.04, "lower_mark_eV": -4.6, "upper_mark_eV": -2.1}, "Au 5d": {"electrons_per_atom": 9.6, "centre_eV": -5.54, "lower_mark_eV": -6.8, "upper_mark_eV": -3.0}, "Ga 4s": {"electrons_per_atom": 1.4, "centre_eV": -7.12, "lower_mark_eV": -10.0, "upper_mark_eV": -1.3}, "Ga 4p": {"electrons_per_atom": 2.7, "centre_eV": -4.19, "lower_mark_eV": -7.7, "upper_mark_eV": -0.6}}, "states_at_the_fermi_level_per_eV_per_atom": 0.3, "mean_states_per_eV_per_atom_in_ranges_from_the_fermi_level": {"−1.5 to 0 eV": 0.33, "−0.3 to 0 eV": 0.33, "0 to 0.3 eV": 0.27, "0 to 1.5 eV": 0.23}, "shares_at_the_fermi_level_percent": {"Ga 4p": 36, "Cu 3d": 18, "Ga 4s": 9, "Au 5d": 7, "the rest": 29}, "states_at_the_fermi_level_per_eV_per_atom_of_its_element": {"Cu 3d": 0.11, "Au 5d": 0.09, "Ga 4s": 0.11, "Ga 4p": 0.44}}, "ground_state": {"method": "r²SCAN", "program": "our DFT code", "energy_above_hull_meV_per_atom": 22, "magnetic_order": "none"}, "notes_on_the_results": {"notes": ["Within 1.5 eV of the Fermi level the density of states, per eV and atom and averaged over about 0.1 eV, is highest (0.35) at −0.85 eV. Within 1.5 eV of the Fermi level it is lowest (0.18) at +0.85 eV.", "The remaining notes are on the crystal's structure and ground state.", "Another structure of this formula, one from OQMD in space group Pmmn, lies 17 meV per atom below the crystal."]}, "run_times": {"this_property": ["Our DFT code, r²SCAN single point with density of states (4 atoms, 11×11×11 k-mesh, 19×19×19 k-mesh for the density of states): 48 s on 4 vCPUs (AMD EPYC)."]}}